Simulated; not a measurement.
{"formula": "Na2PaTe3", "space_group": "C2/m", "property": "magnetic ordering temperature, exchange couplings and magnons", "method": {"name": "r²SCAN linear response, with a classical Monte Carlo", "program": "The DFT code and UppASD 6.0.2", "known_error": "Our tests had too few crystals with such spins to give its error."}, "notes": ["The spins are turned slightly, with all the electrons free to relax, and the energy is mapped on E = −Σ J e·e over pairs of unit vectors, so a positive J favours parallel spins.", "The response is on a k-mesh of 84 points, with 132 empty bands and a smearing of 0.05 eV.", "The Curie–Weiss temperature is much rougher than an ordering temperature, and can have the wrong sign where couplings compete.", "With the same couplings, quantum spins S would have mean-field and Curie–Weiss temperatures (S + 1)/S times as large as these classical ones.", "The remaining notes are on the crystal's structure and ground state.", "Few compounds of Pa have been made, so a missing competing phase is likelier than usual.", "A partly filled 5f shell has several states in r²SCAN, and a calculation can end in one that is up to 0.1 eV per atom above the lowest, with another gap and another ranking of the magnetic orders.", "Spin–orbit coupling, which is left out, splits the 5f bands of protactinium, and may change the band gap markedly.", "With moments on an open 5f shell, the gap in r²SCAN+rVV10 was typically one to two thirds of HSE06's in our tests, both without spin–orbit coupling, which may narrow them.", "r²SCAN+rVV10 can choose the wrong magnetic order, or give one to a crystal that really has none."], "caution": "Some of these results are doubtful; see the notes after them.", "structure": {"cell": {"a": 7.799, "b": 13.498, "c": 7.801, "beta": 109.5}, "sites": [["Na", "2a", 0, 0, 0], ["Na", "2d", 0, 0.5, 0.5], ["Na", "4g", 0, 0.3382, 0], ["Pa", "4h", 0, 0.1674, 0.5], ["Te", "4i", 0.2327, 0, 0.7392], ["Te", "8j", 0.2461, 0.1736, 0.261]], "relaxed_in": "r²SCAN+rVV10", "starting_structure": "a calculated one from the Alexandria database"}, "values": {"neel_temperature_K": null}, "ground_state": {"method": "r²SCAN+rVV10", "program": "dft", "energy_above_hull_meV_per_atom": 0, "magnetic_order": "antiferromagnetic"}, "notes_on_the_results": {"notes": ["Because of the f moments of Pa, none of the figures below is given as a value.", "In this calculation it is an insulator. Its spins are Pa 1.02 μB, with what they induce around them. Spin–orbit coupling is left out, and the functional describes the f moments of Pa badly, so what follows may be far from the truth.", "The chief couplings in meV, each with the first atom's number of such neighbours and how their spins lie: Pa–Pa −1.76 (2 at 4.49 Å, opposed), −1.57 (1 at 4.52 Å, opposed), +0.02 to +0.05 (10 at 7.80 Å, 20% opposed), −0.08 (4 at 9.01 Å, half opposed), −0.04 (2 at 9.01 Å, opposed).", "All of one atom's couplings add up to: Pa +5.33 meV. In such a sum each counts as positive where it favours this order. The model fades them out between 7 and 14 Å, and each sum is of the faded ones, though the chief couplings are given whole. In the model, parallel spins lie 5.3 meV per spin above this order, with the structure held.", "This order isn't quite stable in the model, but cooling it in UppASD finds nothing that is lower by a thousandth of its energy.", "In a classical Monte Carlo (UppASD) it orders at 6.1 K, against 21 K in mean field. In one direction the order has next to no stiffness, so the Monte Carlo's figure depends much on the shape of the sample that was simulated, and isn't given as a value. The Curie–Weiss temperature is −20 K for these classical spins.", "Magnons, by UppASD's linear spin-wave theory without anisotropy: their band is 11 meV wide, and long waves travel at 5.4 km/s in the fastest direction. The long waves' speed in the slowest direction couldn't be settled.", "In our tests this response put near neighbours' couplings up to about 4 meV too far in favour of the order that it started from. With couplings as weak as these, that can decide whether the order is stable, and raise its temperature and its magnons' energies and speeds.", "The remaining notes are on the crystal's structure and ground state.", "The ground state's moments on protactinium are the spins alone, without the orbital moments that spin–orbit coupling brings. The real moments on protactinium, and their order, may be quite different, or they may vanish."]}, "run_times": {"this_property": ["r²SCAN single point (12 atoms, 36 k-points, spin-polarised, light settings): 1.8 min on 4 vCPUs (Intel Xeon).", "r²SCAN single point with exchange couplings (12 atoms, 84 k-points, spin-polarised): 9.9 min on 32 vCPUs (Intel Xeon).", "UppASD, classical Heisenberg Monte Carlo temperature scan with the model's ground state and spin waves (2 spins and 60 couplings per cell, supercells of some thousands of spins): 43 s on 16 vCPUs (Intel Xeon).", "Together these used 5.6 vCPU-hours."]}}